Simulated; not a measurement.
{"formula": "Ca3Co2H12", "space_group": "P-3m1", "property": "band gap", "method": {"name": "HSE06, without phonons or spin–orbit coupling, but for the values that name the coupling", "program": "dft", "known_error": "In our tests on eight compounds of Cr, Fe, Co or Ni without moments, HSE06's gap was always wider than the measured one, by 0.5 to 2.3 eV, about as much as it lay above plain r²SCAN's."}, "notes": ["If this gap lies between the filled and the empty d levels of Co, HSE06 may overstate it, since in pyrite it sets such levels over 1 eV farther apart than GW does (Zhang and Jiang, 2021, Front. Chem. 9, 747972)."], "structure": {"cell": {"a": 4.754, "c": 7.884}, "sites": [["Ca", "1a", 0, 0, 0], ["Ca", "2d", "1/3", "2/3", 0.361], ["Co", "2d", "1/3", "2/3", 0.7488], ["H", "6i", 0.1806, 0.8194, 0.6381], ["H", "6i", 0.4814, 0.5186, 0.8644]], "relaxed_in": "r²SCAN", "starting_structure": "a guess, made by putting other elements into another crystal's structure, and relaxing or resizing it with learned potentials"}, "values": {"band_gap_eV": 4.26, "gap_type": "indirect", "valence_top_at": "A", "conduction_bottom_at": "M", "least_direct_gap_eV": 4.59, "least_direct_gap_at": "M", "band_gap_with_spin_orbit_eV": 4.24}, "ground_state": {"method": "r²SCAN", "program": "dft", "energy_above_hull_meV_per_atom": 0, "band_gap_eV": 2.65, "magnetic_order": "none"}, "notes_on_the_results": {"notes": ["The gap with spin–orbit coupling is HSE06's, less the 0.02 eV that the coupling takes from the gap in r²SCAN on this structure."]}, "run_times": {"this_property": ["HSE06 single point with band energies (17 atoms, 75 k-points, bands at 6 k-points): 10 s on 16 vCPUs (AMD EPYC).", "r²SCAN+SOC single point with band energies (17 atoms, 75 k-points, with a search for the band edges over many further k-points): 9 s on 16 vCPUs (Intel Xeon).", "Together these used 5.1 vCPU-minutes.", "Of these, the runs added for a study of the band edges with spin–orbit coupling (methods run: r²SCAN+SOC) used 2.4 vCPU-minutes.", "A calculation may also rest on runs that weren't added for it."]}}